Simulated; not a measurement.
{"fragment": "MoCp(CO)2", "formula": "MoC7H5O2", "covered_by": "O*, 20 in the cell, or 11.4 a nm²", "abbreviations": {"Cp": "cyclopentadienyl, C5H5"}, "face": "Mo(110)", "about": "Part of a network of reactions for the thermal atomic layer deposition of Mo on itself. The slab was cut from the crystal at rev-vdW-DF2's lattice (a = 3.149 Å), and is 6.7 Å thick, with its lowest 50% of atoms held. In rev-vdW-DF2's tests of this slab with Cl, CO and an adatom, a finer k-mesh than the energies' moved an energy of adsorption by up to 0.03 eV (1.5%), a wider cell (where the site was the same) by 0.02 eV (0.8%), and more held layers by 0.02 eV (0.9%), where the percentages are of those energies' mean size. ", "method": "Plane-wave PAW DFT in our DFT code. rev-vdW-DF2 made the structures and vibrations, from starts that learned potentials proposed, and r²SCAN+rVV10, optB88-vdW and RPBE are single points on those structures. optB88-vdW is close kin to rev-vdW-DF2, so their agreement shows little. RPBE has no dispersion, so it binds large fragments too weakly, to the slab and to each other. A star marks what is adsorbed. Energies are electronic, with no zero-point energy unless they say so. PET-MAD ran with D3 dispersion. The slab is Mo100, with its lowest 50 atoms held, in a cell of 1.75 nm² by 25 Å, with a dipole correction. Its k-mesh is 2×2 shifted for structures and 3×3 for energies, which are extrapolated from a Gaussian smearing of 0.2 eV. Each energy had a search for lower electronic states. rev-vdW-DF2's also tested for a magnet, and the other methods have spin only where it found one. In a bond or a structure the slab's atoms are marked (s) and the layer's (l), and z is from the slab's highest atom under the layer alone. Atoms count as bonded within 1.22 times the sum of their covalent radii plus 0.1 Å, and hollows of different stacking aren't told apart. Wavenumbers are with the slab held still, so by the reduced mass the stretch of a bond to one of its atoms is too low, by up to about half where that atom is much the lighter. The layer is held still too, so the stretch of a heavy atom's bond to one of its light atoms can be several times too low. The layer's copies are spectators, and whatever the equation names is added to them. Every structure has that same count, which stay whole on the slab but are arranged anew, and its energy is taken against the layer alone, as its own search arranged it, which needn't be the lowest way. What is added can squeeze the spectators into the rest of a small cell, which can cost more than on a wide face at this coverage. Only a metal atom that is added, bare or in a complex, may bond to spectators, and not if one of its ligands is their like. Any other bond to one counts as another species, and so as another step. Whether such a layer would form, or last at a process's temperature, isn't tested here.", "the_layer_alone_in_rev-vdW-DF2": {"copies_by_their_bonds": {"O to 3 Mo": 16, "O to 4 Mo": 4}}, "known_errors": ["Against 9 binding energies of H, O and small molecules on Ru, Rh and Ir, derived from measurements, the mean absolute error was 0.33 eV (29% of the mean size) in rev-vdW-DF2, 0.49 (43%) in r²SCAN+rVV10, 0.33 (29%) in optB88-vdW and 0.29 (25%) in RPBE. In rev-vdW-DF2, all of them were too strong. RPBE's error is mostly that of NH₃ and two alkanes, which it binds too weakly or not at all. In rev-vdW-DF2, 7 differences between them of over 0.2 eV (0.61 on average) were 25% off, and 100% had the right sign. So rev-vdW-DF2 missed our pass mark (0.2 eV and 25%, with differences under 50% off and 85% right in sign). Trends between faces are barely tested. No measured case had a halogen, a precursor or a large ligand, or was on Mo or a compound.", "In all 26 whole reactions that were checked against tabulated enthalpies (of metal halides, carbonyls and RuO₄), all four methods put the way from the gaseous precursor to the film too far uphill, by a mean 1.6 to 1.9 eV a molecule (47% to 57% of the mean size). Their spread doesn't show this error, and how it's shared among the steps is unknown.", "That check is of clean faces. Among spectators only two values were checked, water's binding among O on Ru and CO's barrier to burning among O on Rh (with 0.44 of a layer, against the measured 0.5), and the mean absolute error was 0.18 eV (20% of the mean size) in rev-vdW-DF2, 0.33 (37%) in r²SCAN+rVV10, 0.18 (21%) in optB88-vdW and 0.27 (30%) in RPBE. These are too few for a pass.", "A lower arrangement may exist. A fragment that is no step's reactant has seldom had such a start.", "Of 161 random states and tops on covered faces, a search twice as long from another seed found one lower by over 0.1 eV for 29 (18%), by 1.12 eV at most, and only a higher one for 25. It found one for 1 of the 2 that had none.", "In 14 random cases with no spin in the narrower cells, VASP's r²SCAN+rVV10 gave the saddles' heights over their two ends within 0.008 eV of this program's on average (1.0% of their mean size), and 0.04 eV at worst."], "search": "The learned potential PET-MAD relaxed 73 starts, and then 32 changes to the lowest. Some were set aside, as one of the slab's atoms left its site (1 start); two spectators came within bonding distance (1 start). Another learned potential relaxed the lowest again. DFT relaxed 4 of the proposed structures.", "reaction": "Mo(solid) + 7 CH4(g) + 2 H2O(g) → MoCp(CO)2* + 13.5 H2(g)", "its_energy_eV": {"covered": {"rev-vdW-DF2": 6.6, "r²SCAN+rVV10": 7.44, "optB88-vdW": 6.52, "RPBE": 9.35, "range": "2.83 eV, 38% of their mean size (0.92 eV without RPBE)", "signs": "agree"}, "clean": {"rev-vdW-DF2": 4.88, "r²SCAN+rVV10": 5.68, "optB88-vdW": 4.79, "RPBE": 7.48}}, "rise_from_the_clean_face_eV": {"rev-vdW-DF2": 1.72, "r²SCAN+rVV10": 1.75, "optB88-vdW": 1.72, "RPBE": 1.87, "range": "0.15 eV, 8% of their mean size (0.03 eV without RPBE)", "signs": "agree"}, "in_rev-vdW-DF2": {"bonded": "Mo to 4 Mo; C to 3 Mo (×2); O to 2 Mo; O to 1 Mo; Mo to a spectator's O", "bonded_on_the_clean_face": "Mo to 4 Mo; C to 3 Mo (×2); O to 2 Mo (×2)", "bonds_to_the_slab_Å": {"Mo1–Mo(s)": [2.7, 2.97, 3.0, 3.14], "C12–Mo(s)": [2.06, 2.25, 2.46], "O13–Mo(s)": [2.15, 2.29], "C14–Mo(s)": [2.3, 2.37, 2.43], "O15–Mo(s)": [2.17]}, "own_bonds_Å": {"Mo1–C2": 2.35, "Mo1–C4": 2.36, "C2–C4": 1.42, "Mo1–C6": 2.32, "C4–C6": 1.43, "Mo1–C8": 2.32, "C6–C8": 1.43, "Mo1–C10": 2.32, "C2–C10": 1.44, "C8–C10": 1.42, "Mo1–C12": 2.12, "C12–O13": 1.35, "Mo1–C14": 1.98, "C14–O15": 1.27}, "bader_charge_e": -0.89, "bader_charges_e": {"Mo1": 1.35, "C2": -0.11, "C4": -0.1, "C6": -0.12, "C8": -0.11, "C10": -0.12, "C12": -0.21, "O13": -1.04, "C14": 0.11, "O15": -1.08}, "work_function_eV": {"the_layer_alone": 6.07, "with_it": 5.36}, "wavenumbers_cm-1": "38 62 77 144 149 177 194 277 309 318 332 343 360 378 414 456 461 511 569 590 596 821 822 825 841 867 925 932 998 1009 1055 1058 1076 1110 1253 1346 1352 1379 1412 1424 3134 3137 3146 3149 3156", "to_the_nearest_spectators_Å": ["Mo1–O(l) 2.14", "O13–O(l) 2.65", "O15–O(l) 2.69"], "structure_Å": "Mo1 0.00 0.00 2.13; C2 -1.50 0.07 3.94; H3 -2.57 0.19 3.74; C4 -0.80 -1.16 4.01; H5 -1.24 -2.15 3.86; C6 0.59 -0.88 4.19; H7 1.39 -1.62 4.25; C8 0.74 0.54 4.25; H9 1.68 1.07 4.38; C10 -0.54 1.13 4.08; H11 -0.77 2.19 4.07; C12 -0.84 1.77 1.33; O13 -1.27 3.01 1.67; C14 1.89 0.32 1.63; O15 3.09 0.43 2.02; Mo(s) 1.48 -1.39 -0.04; Mo(s) 0.75 1.21 -0.16; Mo(s) -1.26 -1.56 -0.11; Mo(s) -2.05 0.88 -0.08; Mo(s) -0.09 3.70 0.01; Mo(s) -2.84 3.63 0.12; Mo(s) 3.39 1.18 0.00; O(l) 0.04 -1.98 1.33; O(l) -2.48 5.31 1.19; O(l) 3.86 2.84 1.11"}, "run_times": ["a search for a fragment's layers with the learned potential PET-MAD (137 atoms): 3,365 s on 16 vCPUs (AMD EPYC).", "anneals by molecular dynamics, and relaxations with a learned potential, and not DFT (120 atoms): 127 s on one shared H100.", "relaxations with a learned potential, and not DFT, 2 runs (120 to 135 atoms): 2 to 3 s each on one shared H100.", "rev-vdW-DF2 relaxation of a slab in our DFT code, 8 runs (120 to 135 atoms): 97 to 3,216 s each on 16 vCPUs (AMD EPYC, Intel Xeon).", "rev-vdW-DF2 single point on a slab in our DFT code, with a search for lower electronic states, 3 runs (120 atoms): 42 to 709 s each on 16 vCPUs (AMD EPYC).", "a search for a fragment's poses with the learned potential PET-MAD (115 atoms): 828 s on 16 vCPUs (AMD EPYC).", "a search for a fragment's poses among spectators with the learned potential PET-MAD (135 atoms): 538 s on 16 vCPUs (AMD EPYC).", "r²SCAN+rVV10 single point on a slab in our DFT code, with a search for lower electronic states, 2 runs (120 to 135 atoms): 326 to 697 s each on 16 vCPUs (AMD EPYC, Intel Xeon).", "optB88-vdW single point on a slab in our DFT code, with a search for lower electronic states, 2 runs (120 to 135 atoms): 104 to 150 s each on 16 vCPUs (AMD EPYC).", "RPBE single point on a slab in our DFT code, with a search for lower electronic states, 2 runs (120 to 135 atoms): 114 to 128 s each on 16 vCPUs (AMD EPYC, Intel Xeon).", "a run of our DFT code that needed more memory (135 atoms): 894 s on 16 vCPUs (Intel Xeon).", "rev-vdW-DF2 single point on a slab in our DFT code, with a search for lower electronic states (135 atoms): 987 s on 32 vCPUs (Intel Xeon).", "rev-vdW-DF2 force constants of an adsorbate by finite differences in our DFT code, 3 runs (135 atoms): 1,753 to 4,402 s each on 16 vCPUs (AMD EPYC, Intel Xeon)."]}